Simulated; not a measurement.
{"formula": "Sc2ZrGa4", "space_group": "Immm", "property": "relaxed structure and formation energy", "method": {"name": "r²SCAN", "program": "dft", "known_error": "On alloys and other crystals with few anions or none in our tests, it missed measured formation enthalpies by 0.05 eV per atom and volumes by 1.5% on average. Its competing phases and elements may have used any of our builds. Put on one zero, their energies agreed within 0.13 meV per atom in nine of ten, but about one magnetic run in fifty ended in another state."}, "notes": ["A learned potential took the relaxation's first steps, and DFT finished it. No distortion of lower symmetry was looked for, except any that an order of spins or orbitals brings, so the crystal may be unstable against one.", "The hull is built from a list of measured and predicted phases of these elements, in the same method. Most of those were relaxed by a learned potential and then loosely by DFT, which in a few left the potential's cell as it was.", "In our tests the cohesive energies of 22 transition metals missed by 0.4 eV per atom on average, and a compound carries its elements' errors in proportion.", "The states at the Fermi level are averaged over about 0.1 eV.", "A label such as Ga1 counts that element's sites, in the structure's order.", "The formation energy is relative to hcp Sc (ferromagnetic in r²SCAN, unlike the real metal; the moments lower that metal by about 40 meV per Sc atom), ω-Zr (lower in r²SCAN than its usual form) and α-Ga.", "Our list of phases has no other structure of this formula, so none was compared."], "caution": "Some of these results are doubtful; see the notes after them.", "structure": {"cell": {"a": 3.825, "b": 3.96, "c": 17.481}, "sites": [["Sc", "4i", 0, 0, 0.3122], ["Zr", "2b", 0, 0.5, 0.5], ["Ga", "4i", 0, 0, 0.148], ["Ga", "4j", 0.5, 0, 0.4329]], "relaxed_in": "r²SCAN", "before_relaxation": {"source": "a calculated one from the Alexandria database", "space_group": "Immm", "cell": {"a": 3.523, "b": 4.137, "c": 18.116}, "sites": [["Sc", "4i", 0, 0, 0.3064], ["Zr", "2b", 0, 0.5, 0.5], ["Ga", "4i", 0, 0, 0.1477], ["Ga", "4j", 0.5, 0, 0.433]]}}, "values": {"formation_energy_eV_per_atom": -0.635, "energy_above_hull_meV_per_atom": 44, "cohesive_energy_eV_per_atom": 4.22, "band_gap_eV": 0.0, "states_at_fermi_level_per_eV_per_atom": 0.51, "unenhanced_sommerfeld_coefficient_mJ_per_K2_per_mol_of_atoms": 1.2, "density_g_per_cm3": 5.77, "volume_Å3_per_atom": 18.91, "magnetic_order": "antiferromagnetic", "kind_of_order_is_decided_in_this_method": false, "net_moment_μB_per_formula_unit": 0.0, "dimensions_of_bonding": 3, "is_polar": false, "nearest_neighbours_Å": {"Ga–Ga": 2.35, "Sc–Ga": 2.84, "Zr–Ga": 2.99}, "neighbours": {"Sc": "7 Ga (4 at 2.84, 2 at 2.85 and 1 at 2.87 Å) and 4 Sc at 3.51 Å", "Zr": "12 Ga (8 at 2.99 and 4 at 3.22 Å)", "Ga1": "2 Ga at 2.43 Å (109° apart), 5 Sc (4 at 2.84 and 1 at 2.87 Å) and 2 Zr at 3.22 Å", "Ga2": "3 Ga (1 at 2.35 and 2 at 2.43 Å), 2 Sc at 2.85 Å and 4 Zr at 2.99 Å"}, "shortest_distances_of_other_pairs_Å": {"Zr–Zr": 3.82, "Sc–Zr": 3.83}, "lowest_mixture_of_other_formulas": [{"formula": "Sc3Ga5", "space_group": "Pnma", "share_of_atoms": 0.571, "formation_energy_eV_per_atom": -0.655, "structure_is_from": "the Materials Project"}, {"formula": "ZrGa", "space_group": "I4_1/amd", "share_of_atoms": 0.286, "formation_energy_eV_per_atom": -0.724, "structure_is_from": "the Materials Project"}, {"formula": "ScGa", "space_group": "Cmcm", "share_of_atoms": 0.143, "formation_energy_eV_per_atom": -0.683, "structure_is_from": "the Materials Project"}], "energy_above_that_mixture_meV_per_atom": 44}, "notes_on_the_results": {"notes": ["The magnetic order is undecided, since the lowest states are too close to rank with confidence. DFT often gives a metal weak moments that the real one lacks, so this one's may not be real."]}, "run_times": {"relaxation_and_ground_state": ["The learned potential PET-MAD, first guess at the structure, which DFT may not use (7 atoms): 9 s on 4 vCPUs (AMD EPYC).", "r²SCAN single point, 11 runs (7 atoms): from 11 s (392 k-points, light settings) to 42 s (392 k-points, spin-polarised, light settings) on 4 vCPUs (AMD EPYC), summing to 3.9 min.", "r²SCAN single point, 14 runs (spin-polarised): from 12 s (7 atoms, 720 k-points) to 36 s (14 atoms, 200 k-points, light settings) on 16 vCPUs (AMD EPYC), summing to 5.6 min.", "r²SCAN relaxation, 3 runs (spin-polarised): from 17 s (7 atoms, 320 k-points, 7 steps) to 41 s (14 atoms, 144 k-points, 8 steps) on 16 vCPUs (AMD EPYC), summing to 88 s.", "r²SCAN single point with band energies (14 atoms, 360 k-points, bands at 184 k-points, spin-polarised): 48 s on 16 vCPUs (AMD EPYC).", "Together these used 2.4 vCPU-hours."]}}